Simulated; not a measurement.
{"formula": "HfNbO4", "space_group": "P2_1/c", "property": "Bader charges", "method": {"name": "r²SCAN, with Bader's analysis of the density", "program": "our DFT code", "known_error": "In our tests on over 100 crystals, our DFT code's and VASP's mean charges of an element differed by 0.01 e in the median, and by about 0.3 e at most, in perchlorates, where our DFT code's match a calculation with all the electrons."}, "notes": ["A Bader charge is not an oxidation state: in a salt it's usually smaller, and in an alloy it also counts how the atoms share the space.", "Our own script averages the atoms' charges, and gives any maximum of the density on a bond between two like atoms of a non-metal or metalloid to those atoms.", "Electrons between the atoms, as in an electride, count as an atom's unless the density has a maximum there.", "The values leave out spin–orbit coupling.", "The remaining notes are on the crystal's structure and ground state.", "Without a U, r²SCAN can turn an insulating oxide or halide with moments into a metal.", "r²SCAN can give a metal moments that are too large, or that the real one lacks, and can choose the wrong order."], "structure": {"cell": {"a": 5.768, "b": 4.784, "c": 5.791, "beta": 112.54}, "sites": [["Hf", "2a", 0, 0, 0], ["Nb", "2d", 0.5, 0, 0.5], ["O", "4e", 0.1505, 0.1946, 0.346], ["O", "4e", 0.3512, 0.7058, 0.6484]], "relaxed_in": "r²SCAN", "starting_structure": "a calculated one from the Alexandria database"}, "values": {"mean_charges_e": {"Hf": 2.74, "Nb": 2.54, "O": -1.32}, "mean_basin_volumes_Å3": {"Hf": 10.0, "Nb": 10.6, "O": 13.3}}, "ground_state": {"method": "r²SCAN", "program": "our DFT code", "energy_above_hull_meV_per_atom": 88, "magnetic_order": "antiferromagnetic"}, "run_times": {"this_property": ["Our DFT code, r²SCAN single point with Bader charges (24 atoms, 324 k-points, spin-polarised): 2.2 min on 16 vCPUs (AMD EPYC)."]}}